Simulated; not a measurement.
{"formula": "Tl2PuCl6", "space_group": "C2/m", "property": "lattice thermal conductivity", "of": {"temperature_K": 300}, "method": {"name": "harmonic phonons by finite displacements in r²SCAN+rVV10", "program": "Our DFT code for the forces and phonopy 4.13 for the interpolation, with our own scripts for the force constants and sums", "known_error": "In our tests of r²SCAN, 11 of 136 crystals with a measured structure had an imaginary mode, and in 7 crystals whose lowest mode was at 20i to 73i cm⁻¹, VASP's lay within 9 cm⁻¹ of it."}, "notes": ["Wavevectors q are in the reciprocal axes of the conventional cell.", "The vibrations are calculated without spin–orbit coupling, which can shift them with such heavy atoms.", "We haven't tested the vibrations of any compound of Np, Pu, Am or Cm against measurement.", "The remaining notes are on the crystal's structure and ground state.", "A partly filled 5f shell has several states in r²SCAN, and a calculation can end in one that is up to 0.1 eV per atom above the lowest, with another gap and another ranking of the magnetic orders.", "r²SCAN puts the filled 5f levels of plutonium too high and the empty ones too low, so the real gap may be much wider than r²SCAN's, as it was by 1.5 to 2 eV in our tests of three dioxides.", "r²SCAN+rVV10 can choose the wrong magnetic order, or give one to a crystal that really has none."], "caution": "The crystal's structure or ground state is in some doubt; see the notes after the results.", "values": {"conductivity_W_per_m_K": null}, "structure": {"cell": {"a": 12.259, "b": 7.047, "c": 7.402, "beta": 125.07}, "sites": [["Tl", "4i", 0.2353, 0, 0.7256], ["Pu", "2a", 0, 0, 0], ["Cl", "4i", 0.2539, 0, 0.1835], ["Cl", "8j", 0.0404, 0.2514, 0.2889]], "relaxed_in": "r²SCAN+rVV10", "starting_structure": "a calculated one, made by putting other elements into a structure from the Materials Project or the Crystallography Open Database and relaxing it with the learned potential PET-OMat"}, "ground_state": {"method": "r²SCAN+rVV10", "program": "our DFT code", "energy_above_hull_meV_per_atom": 0, "magnetic_order": "ferromagnetic", "kind_of_order_is_decided_in_this_method": false}, "notes_on_the_results": {"notes": ["No conductivity was calculated, since the Boltzmann equation needs every phonon to be real.", "There are imaginary modes at 1 of the 6 wavevectors that were calculated. The lowest calculated mode is 16i cm⁻¹ at the zone-boundary point q = (1, 0, 0). It has 67% of its kinetic energy on Tl and 33% on Cl, and moves the atoms mostly along b. Cl moves furthest. So the crystal would probably distort at 0 K, unless zero-point motion prevents it. Heat can make such a structure stable, which harmonic phonons can't show.", "The remaining notes are on the crystal's structure and ground state.", "The ground state's moments on plutonium are the spins alone, without the orbital moments that spin–orbit coupling brings. The real moments on plutonium, and their order, may be quite different, or they may vanish.", "The magnetic order is undecided, since the lowest states are too close to rank with confidence. The spins lie 7.0 Å or more apart and hardly couple, so they would be paramagnetic at all but the lowest temperatures.", "The gap depends on the order: in r²SCAN+rVV10 and on the same k-points, another state, with opposed spins and no net moment, has a gap that is 0.07 eV wider."]}, "run_times": {"this_property": ["Our DFT code, r²SCAN+rVV10 single point, 76 runs (spin-polarised): from 1.8 min (9 atoms, 128 k-points) to 17 min (18 atoms, 64 k-points) on 16 vCPUs, summing to 12 h.", "Our DFT code, PBEsol+U single point, 4 runs (9 atoms, spin-polarised): from 7 s (3×3×3 k-mesh, light settings) to 24 s (45 k-points) on 4 vCPUs (Intel Xeon), summing to 58 s.", "Our DFT code, PBEsol+U search for the lowest filling of the orbitals, 2 runs (9 atoms, 2×2×2 k-mesh, spin-polarised, light settings): 9 to 65 s each on 4 vCPUs (Intel Xeon).", "Our DFT code, PBEsol+U relaxation (9 atoms, 45 k-points, spin-polarised, 8 steps): 92 s on 4 vCPUs (Intel Xeon).", "Our DFT code, PBEsol+U relaxation (9 atoms, 144 k-points, spin-polarised, 2 steps): 42 s on 16 vCPUs (Intel Xeon).", "Our DFT code, PBEsol+U single point with band energies, 2 runs (9 atoms, 144 k-points, spin-polarised): 12 s (bands at 47 k-points) and 20 s (bands at 80 k-points) on 16 vCPUs (Intel Xeon).", "Our DFT code, PBEsol+U single point with band energies (9 atoms, 144 k-points, bands at 10 k-points, spin-polarised): 39 s on 4 vCPUs (Intel Xeon).", "Our DFT code, PBEsol+U DFPT permittivity and Born charges with their ground state (9 atoms, 60 k-points, 96-point k-mesh for the field's response in a reduced basis, 160-point k-mesh for the sum of the electric susceptibility, spin-polarised): 2.3 min on 16 vCPUs (Intel Xeon).", "phonopy, phonon spectrum and thermal properties from given force constants (9 atoms): 3 s on 4 vCPUs (AMD EPYC).", "phonopy, phonon density of states from given force constants (9 atoms): 2 s on 4 vCPUs (AMD EPYC).", "Together these used 189 vCPU-hours."]}}